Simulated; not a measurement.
{"material": "Ni(001) on Ta₂O₅(111) (B-type pentoxide structure)", "family": "metal films on oxides and halides", "design": {"metal": "Ni(001)", "substrate": "Ta2O5(111)"}, "interface": "Ni(001) on Ta₂O₅(111) (B-type pentoxide structure)", "metal_structure": "fcc", "model": "A clean film on a clean face, at 0 K. It is strained to a common cell with at least six of its atoms to a layer, and never to a smaller one or a multiple of that, even where the two lattices match, so it usually meets the face at many different sites. The work of adhesion is the work to part them, or twice the metal's surface energy if that is less. The contact angle follows from it by the Young–Dupré equation.", "method": "r²SCAN+rVV10 with PAW at 450 eV, in the DFT code. The learned potential PET-MAD searched for the face's reconstruction and the film's placing, and DFT relaxed the lowest that it found, with the ceramic's lower half held and the film's outer layers rigid. There is no dipole correction. Each material's crystal and surface energy, and an insulator's band edges, were calculated once beforehand, and aren't among this design's timed runs.", "check_against_measurements": {"summary": "The work of adhesion was compared with published wetting, mostly read at second hand (Harding 1970, Ogino 1973, Li 1992, Gladkikh 2015, and others). Nearly all is of liquid drops, whose works were divided by 0.78, the median ratio of the liquids' measured tensions to the calculated surface energies. On 46 pairs, changes were 0.73 J/m² off, against 0.84 for predicting none, but changes of substrate alone were no better than predicting none, and Fe, Co and Ni on silica came out about 1 J/m² too low. So the least change is supported only for a change of metal. A single contact angle, fitted to all pairs, does better, at 0.60. Pairs that reacted in the laboratory were left out, though some are allowed here, such as Ti on MgO. The angle was not scored, and the height and the barrier are unchecked. Three pairs that were found later, on Y₂O₃ and BaTiO₃, were missed by 0.4 to 0.6 J/m², and leave those figures nearly as they are. Only 16 of the listed crystals were compared, so the rest are unchecked, as are films of Sb, Bi and compounds.", "properties": {"work of adhesion": {"bar": "missed, with an error in a change of 0.73 J/m² where at most 0.45 was allowed, and 73% of signs right where 80% were needed", "least_change_taken_as_resolved": "0.8 J/m²"}}, "failed": {"a work of adhesion's change between two substrates": "an error in a change of 0.68 J/m², against a bar of 0.45 and 0.60 for predicting no change"}}, "warnings": ["The pair was screened for reactions by a potential with no spin, which can miss this metal's.", "There is no Hubbard U, and no spin unless the metal is a magnet, so electrons that pass to the oxide's cations are poorly described."], "work_of_adhesion_J_per_m2": 1.62, "work_to_part_J_per_m2": 1.62, "work_to_part_before_sides_relax_J_per_m2": 2.55, "work_to_part_by_PET_MAD_J_per_m2": 1.19, "given_back_as_sides_relax_J_per_m2": {"film": 0.1, "ceramic": 0.84}, "contact_angle_degrees": 116, "metal_surface_energy_J_per_m2": 2.91, "ceramic_surface_energy_mean_of_both_faces_J_per_m2": 1.17, "first_layer_above_highest_ceramic_atom_angstrom": 1.43, "first_layer_to_nearest_ceramic_atom": {"Ni–O": {"least_angstrom": 1.87, "mean_angstrom": 2.19, "film_atoms": 8, "film_atoms_near_the_least": 6, "near_means_within_angstrom": 0.35}, "Ni–Ta": {"least_angstrom": 2.66, "mean_angstrom": 3.0, "film_atoms": 8, "film_atoms_near_the_least": 5, "near_means_within_angstrom": 0.35}}, "in_the_top_angstrom_of_a_cell_of_the_bare_face": "5 O and 2 Ta", "area_angstrom2": 50.1, "film_principal_strains": [0.0699, -0.0264], "angle_as_laid_between_film_shortest_in_plane_bond_and_face_shortest_repeat_degrees": 45.1, "k_mesh": [4, 4, 1], "electron_barrier_with_HSE06_edges_eV": 1.07, "ceramic_HSE06_gap_on_its_mesh_eV": 4.79, "barrier_range_over_the_middle_atoms_eV": 0.36, "barrier_definition": "The bulk's HSE06 conduction edge, lined up on the electrostatic potential at the slab's middle atoms, less the slab's r²SCAN+rVV10 Fermi level. The range is the span of those atoms' line-ups. That span is between single sites of a thin, relaxed slab, and isn't the mean's error. In 173 test designs the innermost atoms alone moved the mean by at most about 0.25 eV.", "bulk_HSE06_and_r2SCAN_edges_seconds_on_16_CPUs": 100, "crystals": ["Ta₂O₅ is indexed in C2/c, with a = 12.782 Å, b = 4.846 Å, c = 5.512 Å, β = 104.2°, as DFT relaxed it. It started from the Crystallography Open Database's entry 1528678, of Nb2O5, which PET-MAD relaxed first."], "structure_relaxed_by_PET_MAD": {"cell_angstrom": [[6.835, 0.0, 0.0], [-0.453, 7.325, 0.0], [0.0, 0.0, 26.95]], "elements": ["O", "O", "O", "Ta", "O", "Ta", "O", "O", "Ta", "O", "Ta", "O", "O", "O", "O", "O", "O", "Ta", "O", "Ta", "O", "O", "Ta", "O", "Ta", "O", "O", "O", "O", "O", "O", "Ta", "O", "Ta", "O", "O", "Ta", "O", "Ta", "O", "O", "O", "Ni", "Ni", "Ni", "Ni", "Ni", "Ni", "Ni", "Ni", "Ni", "Ni", "Ni", "Ni", "Ni", "Ni", "Ni", "Ni", "Ni", "Ni", "Ni", "Ni", "Ni", "Ni", "Ni", "Ni", "Ni", "Ni", "Ni", "Ni", "Ni", "Ni", "Ni", "Ni"], "positions_angstrom": [[2.643, 1.044, 5.5], [0.061, 6.979, 5.936], [0.587, 2.85, 6.247], [2.49, 2.67, 6.421], [4.475, 2.781, 6.409], [2.071, 6.576, 6.381], [2.413, 4.797, 5.952], [5.806, 4.953, 7.202], [5.96, 3.128, 7.468], [3.934, 6.97, 7.013], [5.79, 6.835, 7.433], [1.188, 6.394, 7.989], [2.382, 2.05, 8.139], [6.637, 1.28, 8.318], [0.588, 3.772, 9.036], [4.845, 3.111, 9.109], [5.779, 6.126, 9.492], [1.007, 5.528, 9.813], [2.915, 5.445, 9.83], [1.219, 1.891, 9.84], [1.555, 0.135, 10.263], [4.431, 0.711, 10.404], [4.323, 6.27, 10.807], [2.62, 2.698, 10.852], [4.541, 2.647, 10.828], [6.566, 2.088, 11.15], [0.732, 5.033, 11.596], [5.0, 4.39, 11.662], [5.69, 6.871, 12.344], [3.127, 6.089, 12.412], [4.502, 1.88, 12.871], [6.457, 1.308, 13.177], [1.555, 1.165, 13.205], [6.419, 4.993, 13.142], [6.672, 3.23, 13.637], [2.811, 3.672, 14.146], [3.018, 1.794, 14.144], [0.968, 5.691, 14.312], [2.997, 5.605, 14.189], [4.943, 5.299, 14.412], [6.194, 0.922, 14.969], [3.322, 7.446, 14.678], [6.368, 7.24, 16.426], [4.806, 5.3, 16.306], [6.144, 10.862, 16.412], [4.544, 9.092, 16.343], [9.671, 7.281, 16.442], [8.073, 5.416, 16.262], [9.482, 10.827, 16.166], [7.941, 9.063, 16.486], [8.045, 7.209, 18.082], [6.44, 5.406, 18.044], [7.836, 10.93, 18.023], [6.203, 9.079, 18.09], [4.62, 7.205, 18.05], [3.023, 5.388, 17.973], [4.361, 10.912, 18.002], [2.829, 9.099, 18.047], [6.328, 7.236, 19.717], [4.733, 5.405, 19.717], [6.102, 10.899, 19.717], [4.506, 9.067, 19.717], [9.746, 7.236, 19.717], [8.15, 5.405, 19.717], [9.519, 10.899, 19.717], [7.924, 9.067, 19.717], [8.037, 7.236, 21.45], [6.442, 5.405, 21.45], [7.811, 10.899, 21.45], [6.215, 9.067, 21.45], [4.62, 7.236, 21.45], [3.024, 5.405, 21.45], [4.393, 10.899, 21.45], [2.798, 9.067, 21.45]]}, "structure_relaxed_by_DFT": {"cell_angstrom": [[6.835, 0.0, 0.0], [-0.453, 7.325, 0.0], [0.0, 0.0, 26.95]], "elements": ["O", "O", "O", "Ta", "O", "Ta", "O", "O", "Ta", "O", "Ta", "O", "O", "O", "O", "O", "O", "Ta", "O", "Ta", "O", "O", "Ta", "O", "Ta", "O", "O", "O", "O", "O", "O", "Ta", "O", "Ta", "O", "O", "Ta", "O", "Ta", "O", "O", "O", "Ni", "Ni", "Ni", "Ni", "Ni", "Ni", "Ni", "Ni", "Ni", "Ni", "Ni", "Ni", "Ni", "Ni", "Ni", "Ni", "Ni", "Ni", "Ni", "Ni", "Ni", "Ni", "Ni", "Ni", "Ni", "Ni", "Ni", "Ni", "Ni", "Ni", "Ni", "Ni"], "positions_angstrom": [[2.643, 1.044, 5.5], [0.061, 6.979, 5.936], [0.587, 2.85, 6.247], [2.49, 2.67, 6.421], [4.475, 2.781, 6.409], [2.071, 6.576, 6.381], [2.413, 4.797, 5.952], [5.806, 4.953, 7.202], [5.96, 3.128, 7.468], [3.934, 6.97, 7.013], [5.79, 6.835, 7.433], [1.188, 6.394, 7.989], [2.382, 2.05, 8.139], [6.637, 1.28, 8.318], [0.588, 3.772, 9.036], [4.845, 3.111, 9.109], [5.779, 6.126, 9.492], [1.007, 5.528, 9.813], [2.915, 5.445, 9.83], [1.219, 1.891, 9.84], [1.555, 0.135, 10.263], [4.431, 0.711, 10.404], [4.321, 6.274, 10.822], [2.614, 2.709, 10.844], [4.538, 2.648, 10.841], [6.565, 2.102, 11.121], [0.724, 5.032, 11.581], [4.989, 4.391, 11.657], [5.694, 6.87, 12.319], [3.109, 6.121, 12.379], [4.49, 1.881, 12.85], [6.404, 1.313, 13.18], [1.518, 1.181, 13.147], [6.416, 5.001, 13.151], [6.66, 3.237, 13.643], [2.876, 3.68, 14.154], [2.939, 1.779, 14.152], [0.988, 5.696, 14.27], [3.003, 5.607, 14.155], [4.951, 5.345, 14.391], [6.213, 0.862, 14.94], [3.328, 7.458, 14.631], [6.412, 7.222, 16.442], [4.858, 5.316, 16.332], [6.166, 10.864, 16.448], [4.576, 9.082, 16.349], [9.726, 7.239, 16.437], [8.071, 5.444, 16.255], [9.571, 10.804, 16.213], [8.018, 9.035, 16.466], [8.09, 7.197, 18.103], [6.484, 5.389, 18.079], [7.871, 10.901, 18.033], [6.258, 9.059, 18.083], [4.666, 7.19, 18.068], [3.054, 5.372, 17.992], [4.417, 10.89, 18.034], [2.872, 9.065, 18.062], [6.373, 7.217, 19.767], [4.778, 5.386, 19.767], [6.147, 10.88, 19.767], [4.551, 9.048, 19.767], [9.791, 7.217, 19.767], [8.195, 5.386, 19.767], [9.564, 10.88, 19.767], [7.969, 9.048, 19.767], [8.082, 7.217, 21.5], [6.486, 5.386, 21.5], [7.856, 10.88, 21.5], [6.26, 9.048, 21.5], [4.665, 7.217, 21.5], [3.069, 5.386, 21.5], [4.438, 10.88, 21.5], [2.843, 9.048, 21.5]]}, "notes_on_the_results": {"warnings": ["Relaxed from where they part, the two sides would give 1.70 J/m². The work to part is less, since a side lies lower when it's relaxed as it was first made."]}, "run_times": ["search of a film's placings with PET-MAD (74 atoms): 81 s on 16 vCPUs (AMD EPYC).", "r²SCAN+rVV10 relaxation of a slab, 5 runs (32 to 74 atoms): 124 to 573 s each on 16 vCPUs (AMD EPYC, Intel Xeon).", "r²SCAN+rVV10 levels of a slab (74 atoms): 370 s on 16 vCPUs (Intel Xeon)."]}